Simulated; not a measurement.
{"formula": "BaCu2GeS4", "space_group": "P3_121", "property": "point defect", "of": {"defect": "La on Ba's site"}, "method": {"name": "DD-RSH-CAM supercell at one k-point, with the atoms held where r²SCAN left them after a search in PBEsol, and corrected for its size", "program": "VASP 6.6.1, with our DFT code for the band gap and the permittivities, and pydefect 0.10.1 for the correction", "known_error": "Seventeen donors' levels were 0.19 eV from measured ones on average, but the six deeper than 0.1 eV were 0.4 off and the worst 1.7."}, "notes": ["Charges from +1 to −1 were calculated, in a supercell of 72 atoms whose images lie 10.8 Å apart. There, at one mean-value k-point, away from Γ, VASP relaxed eleven defect structures with PBEsol, and then, with r²SCAN, the best at each charge that the defect held. A relaxation stops, often at its first step in the second functional, once it is predicted to gain under 4 meV more in the first or 8 meV in the second, and that gain is counted. One that runs out of steps may have up to 50 meV left. The size correction (after Kumagai and Oba) uses a static permittivity of 10.3 to 10.4 by axis.", "This La has its usual valence at a charge of +1, so at −1 the last electrons may be trapped on the host's atoms beside it. Only the nearest neighbours are listed, so longer bonds may be left out.", "The remaining notes are on the crystal's structure and ground state.", "A measured crystal that otherwise matches it is reported with a distortion to a lower symmetry, which the calculated one lacks.", "r²SCAN puts Cu's and Ag's filled d levels too high, so such a compound's gap is typically 0.6 to 1.1 eV too narrow, and can close."], "caution": "Some of these results are doubtful; see the notes after them.", "structure": {"cell": {"a": 6.229, "c": 15.446}, "sites": [["Ba", "3a", 0.4318, 0, "1/3"], ["Cu", "6c", 0.0684, 0.4218, 0.4221], ["Ge", "3b", 0.2886, 0, "5/6"], ["S", "6c", 0.0461, 0.5306, 0.0528], ["S", "6c", 0.0944, 0.7632, 0.498]], "relaxed_in": "r²SCAN", "starting_structure": "a measured one from the Crystallography Open Database"}, "values": {"host_band_gap_eV": 3.06, "stable_charges": [1, -1], "transition_levels": [{"charges": "+1/-1", "above_valence_band_eV": 2.7, "below_conduction_band_eV": 0.37}]}, "ground_state": {"method": "r²SCAN", "program": "our DFT code", "energy_above_hull_meV_per_atom": 0, "magnetic_order": "none"}, "notes_on_the_results": {"notes": ["VASP then ran DD-RSH-CAM on three of the defect's structures and on the perfect cell, with the atoms held. Those are the states that were stable in r²SCAN or might become so, with any other spin that lay lowest in PBEsol but that neither of the two could hold, and the hybrid hasn't tested any other charge. The valence-band top is the perfect cell's highest level, moved by r²SCAN's step from its k-point to the true top, and the gap of 3.1 eV is DD-RSH-CAM's by our DFT code. DD-RSH-CAM's share of exact exchange falls from 100% at short range to 14% at long range, which is the inverse of the crystal's electronic permittivity, and is half way between at 0.4 Å. In our tests DD-RSH-CAM gives Cu₂O its measured gap, but makes those of CuCl, CuBr and CuI 0.5 to 0.8 eV too wide.", "As the Fermi level rises through the gap, the defect's charge goes from +1 to −1. (+1/−1) lies 2.70 eV above the valence-band top and 0.37 eV below the conduction-band bottom. It takes more than one electron at once (negative U), and there the charge 0 lies 0.21 eV higher.", "Counting from the valence-band top, the study from r²SCAN's energies, in HSE06's gap of 2.4 eV, has (+1/−1) at 2.00 eV. That puts (+1/−1) 0.39 eV below HSE06's conduction-band bottom.", "At a charge of +1, it has 8 S at 3.02 to 3.12 Å and 6 Cu at 3.42 to 3.81 Å, where Ba had 8 S at 3.16 to 3.25 Å and 6 Cu at 3.44 to 3.81 Å. At a charge of −1, it has 8 S at 2.67 to 3.16 Å and 6 Cu at 3.29 to 3.89 Å, where Ba had 8 S at 3.16 to 3.25 Å and 6 Cu at 3.44 to 3.81 Å, and one S atom has moved 0.9 Å towards the defect's site.", "At a charge of −1, DD-RSH-CAM leaves a force of 0.7 eV/Å, net of any in the perfect cell, on an atom, so that state might gain up to some tenths of an eV by relaxing.", "Where La has a partly filled d or f shell, its levels are less sure, since its structures and spins come from semilocal functionals, and a hybrid too can misplace such a shell. At a charge of −1 the extra electrons spread widely from each of the search's usual starting structures that settled in PBEsol, whose conduction band lies too low. So four distorted starting structures were relaxed again at a k-point where that band lies 0.17 eV higher. The lowest structure that kept those electrons localised was relaxed in r²SCAN at the usual k-point, and kept them there too.", "The remaining notes are on the crystal's structure and ground state.", "The crystal's relaxation began in space group P3_1 with 24 atoms in the primitive cell, and ended within 0.03 Å of the higher symmetry of space group P3_121."]}, "run_times": {"this_property": ["Our DFT code, r²SCAN DFPT permittivity and Born charges with their ground state (24 atoms, 50 k-points, further k-points of its own for the field's response): 6 s on one H100 GPU.", "Our DFT code, RPA@r²SCAN dielectric matrix at one q-point with its ground state (24 atoms, 4 k-points, 2,165 empty bands, 100 eV screening cutoff): 1.7 min on 16 vCPUs (Intel Xeon).", "Our DFT code, DD-RSH-CAM single point (24 atoms, 36 k-points): 2.8 min on 16 vCPUs (AMD EPYC).", "Our DFT code, DD-RSH-CAM's screened stand-in single point with band energies (24 atoms, 36 k-points, bands at 1 k-point): 5.3 min on 16 vCPUs (AMD EPYC).", "Our DFT code, r²SCAN single point (24 atoms, 36 k-points): 27 s on 4 vCPUs (Intel Xeon Platinum 8259CL).", "Our DFT code, HSE06 single point with band energies (24 atoms, 36 k-points, bands at 1 k-point): 4.3 min on 16 vCPUs (AMD EPYC).", "Our DFT code, r²SCAN single point with band energies (24 atoms, 50 k-points, bands at 4 k-points): 38 s on 4 vCPUs (Intel Xeon Platinum 8488C).", "Our DFT code, r²SCAN DFPT Γ-point phonons, permittivity and Born charges with their ground state (24 atoms, 50 k-points, further k-points of its own for the field's response): 4.0 min on 16 vCPUs (AMD EPYC).", "pydefect, finite-size charge corrections, 19 runs: 2 to 4 s each on 4 vCPUs, summing to 48 s.", "Its runs, timed or not, include those on the perfect crystal, and the semilocal search for the defect's structures."]}}